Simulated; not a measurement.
{"material": "amorphous SiO₂/largely crystalline HfO₂ with an oxide layer of 75% Ho and 25% Nb", "family": "dipole layers between amorphous silica and largely crystalline hafnia", "design": {"dopant": "Nb", "codopant": "Ho", "share": 75}, "added_cations_1e14_per_cm2": {"Ho": 5.44, "Nb": 1.81}, "method": "Learned potentials made this structure. NEP89 quenched the two films, and PET-MAD relaxed them, and then, with every mass set to 25 u, melted the middle of the stack at 5000 K, held it at 3200 K for 4.5 ps, cooled it to 1400 K in 9 ps and then to 100 K, and relaxed it. r²SCAN in our DFT code at 500 eV (PAW, Γ point, dipole correction) then relaxed it for up to 12 steps, towards 0.12 eV/Å. Atoms tagged 0 stayed where the potentials put them, and those tagged 2 moved as one body. The undoped stacks' and crystalline oxides' values were calculated beforehand in our DFT code, with the same PAW files. A threshold shift is the vacuum step of a blank, which is the same stack with a layer of HfO₂, less this stack's. The learned potential is poor for open 4f shells, so it melted Y in place of Ho, and only the DFT relaxation tells the two apart. There Ho is trivalent, with its 4f electrons held in the core, so their levels are left out of the gap.", "check_against_measurements": "This method missed its check: for six elements, differences between mean shifts were 0.32 V off, where 0.25 was allowed and predicting no change gives 0.44. That supports a large change's direction, and not its size. The other quantities are unchecked. No measured shift was compared for Ho. No measured shift was compared for Nb.", "limits": "There is no silicon channel, gate metal or fixed charge, and the layer was put at the interface by hand. The potentials have no explicit long-range electrostatics. PET-MAD's energies favour large dipoles more than r²SCAN's do, so it probably exaggerates differences between layers. The slab's free faces can set its gap. The melt's height is fixed by an assumed volume for each oxide, which the added thickness mostly repeats.", "note": "This is one small glass. Its step scatters from glass to glass by 0.6 to 1.2 V, depending on the layer, so only the mean of many is a prediction. A state's shares are as our DFT code divides it among the atoms, and another division would give other shares.", "caution": "Some of these results are doubtful; see the notes after them.", "zero_of_the_shifts": "The blank only adds HfO₂ to HfO₂, which should shift nothing, yet its vacuum step lies 0.26 ± 0.05 V from that of the stack with no layer, for an unknown cause. So the zero of these shifts is unsure by about that much, and those from the blank were mostly more negative than the measured ones.", "threshold_shift_of_all_cells_V": {"mean": -0.393, "standard_error": 0.077, "cells": 127, "mean_from_the_stack_with_no_layer": -0.137}, "r2SCAN": {"vacuum_step_hafnia_less_silica_eV": -1.185, "slab_gap_eV": 3.371, "highest_filled_state_shares": {"O": 0.95, "Si": 0.0, "Hf": 0.05, "Ho": 0.0, "Nb": 0.0}, "lowest_empty_state_shares": {"O": 0.32, "Si": 0.0, "Hf": 0.07, "Ho": 0.0, "Nb": 0.61}, "threshold_shift_V": -0.316, "largest_force_left_eV_per_angstrom": 0.501, "dopants": {"Ho": {"effective_coordination_number": 5.38, "oxygen_bond_angstrom": 2.254, "share_of_its_oxygens_on_Si": 0.52, "share_of_its_oxygens_on_Hf": 0.48}, "Nb": {"effective_coordination_number": 4.17, "oxygen_bond_angstrom": 1.904, "share_of_its_oxygens_on_Si": 0.1, "share_of_its_oxygens_on_Hf": 0.8}}, "Si_O_Si_bridges": 43, "oxygens_on_one_Si": 11, "O_O_bonds": 0}, "structure_from_the_learned_potentials": {"cell_angstrom": [10.5, 10.5, 29.0], "elements": "O Si O O O O Si O O O Si O O O Si O O Si O Si O Si O O O Si O Si Si O Si Si O O O O Si O O O O O Si O O O O O Si Si Si Si O O O O O O O O Si O O Si Si Si O O Si O Si O O Hf O Hf Hf Hf Hf O Hf O Hf Hf O O Hf O Hf O Hf O Hf O O Hf O O O Hf O Hf O O O O O O O O O O Hf O O O O O O O O O O O Hf Hf Hf O Hf O O Hf O O O O Hf O Hf O Hf O O O Ho O O Ho Ho O Ho O Nb Ho Nb O O O Ho O O O O O O O", "tags": "0101000010011010010001010111010000100011110111101101010110111110100100111122112212211212121122221111122122211221212221111222122111121211122221211111111111111111111111", "positions_angstrom": [[2.121, 7.28, 5.088], [6.43, 8.964, 9.787], [10.264, 1.556, 7.823], [7.692, 4.641, 20.345], [2.691, 8.242, 7.578], [8.355, 8.876, 6.643], [4.831, 10.38, 5.972], [0.05, 10.174, 5.862], [7.854, 0.564, 18.056], [6.27, 8.581, 8.21], [0.687, 0.964, 6.599], [1.253, 7.136, 12.41], [1.137, 2.328, 9.916], [10.127, 7.461, 5.459], [1.03, 6.431, 10.975], [0.096, 8.623, 7.875], [5.405, 4.219, 6.238], [6.243, 5.042, 9.682], [1.073, 3.748, 7.428], [0.381, 2.865, 8.582], [3.674, 9.359, 5.393], [8.998, 4.91, 10.105], [3.021, 3.514, 5.565], [9.132, 7.443, 13.954], [0.8, 4.905, 5.104], [6.994, 2.816, 11.294], [6.827, 6.461, 13.221], [2.618, 0.254, 13.387], [0.868, 6.426, 5.672], [6.431, 3.443, 9.869], [1.425, 3.586, 5.853], [3.498, 0.993, 8.194], [4.831, 1.484, 5.498], [4.603, 10.494, 7.564], [7.751, 9.903, 9.97], [6.742, 6.724, 6.481], [9.913, 8.779, 6.413], [4.023, 2.496, 7.796], [3.252, 0.887, 9.77], [2.979, 2.795, 11.686], [8.627, 4.827, 14.339], [7.743, 5.622, 9.362], [6.857, 8.356, 6.725], [3.249, 4.736, 13.259], [8.36, 4.096, 11.351], [8.221, 1.68, 11.256], [5.571, 5.472, 11.111], [1.055, 6.288, 7.29], [2.133, 4.126, 12.246], [5.868, 6.844, 11.97], [1.317, 7.613, 8.18], [8.058, 6.343, 14.255], [0.813, 2.128, 5.45], [9.978, 6.049, 10.7], [2.126, 0.716, 7.342], [4.252, 0.4, 12.983], [0.753, 3.666, 12.895], [6.137, 9.443, 5.729], [6.836, 10.268, 12.425], [1.499, 7.377, 9.751], [5.4, 0.23, 11.791], [9.498, 10.096, 12.047], [6.824, 3.132, 12.925], [5.452, 5.758, 6.851], [8.137, 0.044, 11.418], [3.242, 7.932, 6.06], [4.287, 6.706, 6.244], [5.174, 9.795, 10.476], [4.372, 2.923, 6.253], [5.309, 5.519, 8.458], [2.254, 1.599, 10.813], [9.744, 3.869, 9.134], [5.29, 3.854, 17.737], [8.597, 0.628, 16.198], [2.554, 3.411, 21.891], [4.305, 4.825, 22.377], [1.081, 5.986, 17.206], [9.509, 0.514, 19.302], [4.304, 10.072, 22.39], [6.059, 5.937, 22.096], [6.166, 3.584, 19.586], [9.553, 3.408, 21.895], [0.804, 4.823, 22.377], [4.004, 4.746, 16.394], [2.756, 5.184, 18.203], [2.554, 0.685, 22.094], [9.948, 7.83, 19.94], [4.303, 8.699, 23.862], [3.85, 8.432, 16.983], [7.8, 3.45, 23.849], [5.089, 1.715, 17.152], [9.285, 2.319, 15.293], [9.555, 2.157, 23.479], [2.554, 8.659, 21.907], [4.301, 3.453, 23.848], [0.805, 10.071, 22.39], [1.996, 7.787, 16.202], [9.534, 8.988, 18.354], [2.289, 2.501, 18.796], [9.366, 4.22, 19.235], [5.012, 10.17, 17.342], [7.806, 4.823, 22.38], [0.804, 6.257, 23.908], [7.912, 10.067, 20.311], [4.305, 1.014, 23.907], [6.051, 3.413, 21.893], [6.052, 8.66, 21.907], [0.801, 4.727, 20.211], [10.407, 0.757, 17.373], [0.805, 1.013, 23.908], [0.807, 3.452, 23.847], [3.837, 7.734, 18.724], [2.555, 7.404, 23.486], [4.315, 6.752, 15.908], [7.81, 6.257, 23.91], [9.554, 0.68, 22.099], [6.056, 0.686, 22.096], [1.188, 7.389, 19.16], [3.491, 2.614, 16.335], [7.78, 3.652, 18.108], [0.654, 9.832, 20.218], [9.556, 5.935, 22.092], [9.552, 8.657, 21.905], [4.304, 6.258, 23.906], [6.179, 10.024, 19.239], [7.803, 10.071, 22.392], [6.055, 2.161, 23.477], [9.802, 2.356, 19.568], [2.601, 8.954, 19.724], [5.71, 1.644, 19.132], [2.312, 9.246, 13.868], [2.555, 2.162, 23.476], [5.38, 4.181, 15.082], [2.553, 5.937, 22.092], [10.083, 7.31, 16.644], [2.205, 1.394, 14.435], [0.554, 9.174, 16.853], [7.805, 1.012, 23.912], [9.556, 7.403, 23.486], [0.805, 8.698, 23.862], [6.056, 7.406, 23.488], [2.009, 4.912, 15.767], [7.8, 8.697, 23.863], [4.359, 4.403, 20.237], [0.034, 8.836, 13.332], [4.552, 7.502, 12.58], [6.757, 8.242, 18.389], [3.018, 6.993, 13.883], [7.421, 3.879, 15.978], [4.331, 9.927, 20.214], [4.721, 2.972, 13.388], [10.237, 9.966, 15.247], [8.12, 7.693, 17.194], [9.235, 3.11, 13.155], [2.513, 3.994, 19.699], [5.572, 1.79, 11.386], [6.614, 7.719, 10.807], [10.496, 4.346, 17.468], [1.237, 2.535, 16.199], [8.997, 6.465, 18.913], [2.313, 9.717, 17.83], [7.91, 9.143, 16.12], [1.827, 0.5, 11.932], [7.494, 6.385, 15.9], [6.657, 1.717, 15.943], [1.927, 5.08, 10.951]]}, "structure_after_r2SCAN": {"cell_angstrom": [10.5, 10.5, 29.0], "elements": "O Si O O O O Si O O O Si O O O Si O O Si O Si O Si O O O Si O Si Si O Si Si O O O O Si O O O O O Si O O O O O Si Si Si Si O O O O O O O O Si O O Si Si Si O O Si O Si O O Hf O Hf Hf Hf Hf O Hf O Hf Hf O O Hf O Hf O Hf O Hf O O Hf O O O Hf O Hf O O O O O O O O O O Hf O O O O O O O O O O O Hf Hf Hf O Hf O O Hf O O O O Hf O Hf O Hf O O O Ho O O Ho Ho O Ho O Nb Ho Nb O O O Ho O O O O O O O", "tags": "0101000010011010010001010111010000100011110111101101010110111110100100111122112212211212121122221111122122211221212221111222122111121211122221211111111111111111111111", "positions_angstrom": [[2.121, 7.28, 5.088], [6.466, 9.04, 9.739], [10.264, 1.556, 7.823], [8.349, 4.961, 19.848], [2.691, 8.242, 7.578], [8.355, 8.876, 6.643], [4.831, 10.38, 5.972], [0.05, 10.174, 5.862], [8.456, 0.771, 17.625], [6.27, 8.581, 8.21], [0.687, 0.964, 6.599], [1.385, 7.1, 12.345], [1.139, 2.342, 9.948], [10.127, 7.461, 5.459], [1.129, 6.385, 10.927], [0.096, 8.623, 7.875], [5.405, 4.219, 6.238], [6.286, 5.069, 9.65], [1.073, 3.748, 7.428], [0.381, 2.865, 8.582], [3.674, 9.359, 5.393], [9.03, 4.981, 10.002], [3.021, 3.514, 5.565], [9.246, 7.668, 13.558], [0.8, 4.905, 5.104], [7.125, 2.874, 11.259], [6.972, 6.57, 13.072], [2.79, 0.222, 13.371], [0.868, 6.426, 5.672], [6.474, 3.474, 9.855], [1.425, 3.586, 5.853], [3.498, 0.993, 8.194], [4.831, 1.484, 5.498], [4.603, 10.494, 7.564], [7.756, 10.023, 9.771], [6.742, 6.724, 6.481], [9.913, 8.779, 6.413], [4.023, 2.496, 7.796], [3.246, 0.857, 9.76], [3.126, 2.764, 11.631], [8.96, 5.007, 13.968], [7.772, 5.669, 9.259], [6.857, 8.356, 6.725], [3.58, 4.797, 13.074], [8.403, 4.191, 11.256], [8.358, 1.767, 11.068], [5.652, 5.553, 11.06], [1.055, 6.288, 7.29], [2.394, 4.133, 12.209], [5.949, 6.937, 11.89], [1.317, 7.613, 8.18], [8.3, 6.48, 13.944], [0.813, 2.128, 5.45], [10.067, 6.054, 10.622], [2.126, 0.716, 7.342], [4.407, 0.297, 12.982], [1.126, 3.674, 13.076], [6.137, 9.443, 5.729], [7.063, 10.331, 12.293], [1.565, 7.382, 9.738], [5.563, 0.27, 11.785], [9.72, 10.153, 11.564], [7.1, 3.111, 12.907], [5.452, 5.758, 6.851], [8.28, 0.135, 11.179], [3.242, 7.932, 6.06], [4.287, 6.706, 6.244], [5.246, 9.876, 10.467], [4.372, 2.923, 6.253], [5.309, 5.519, 8.458], [2.306, 1.618, 10.81], [9.749, 3.884, 9.083], [5.82, 4.024, 17.329], [8.958, 0.801, 15.721], [3.226, 3.688, 21.4], [4.977, 5.102, 21.886], [1.523, 6.355, 17.009], [10.192, 0.753, 18.735], [4.976, 10.35, 21.9], [6.731, 6.214, 21.606], [6.824, 3.806, 19.131], [10.225, 3.685, 21.404], [1.476, 5.1, 21.886], [4.538, 5.089, 16.058], [3.331, 5.478, 17.861], [3.226, 0.962, 21.604], [10.577, 8.172, 19.43], [4.975, 8.976, 23.372], [4.484, 8.673, 16.575], [8.472, 3.727, 23.359], [5.393, 1.93, 16.888], [9.409, 2.533, 14.908], [10.227, 2.434, 22.988], [3.226, 8.936, 21.416], [4.973, 3.73, 23.357], [1.477, 10.348, 21.9], [2.61, 7.949, 16.037], [10.284, 9.25, 17.751], [3.167, 2.72, 18.109], [10.014, 4.404, 18.781], [5.664, 10.37, 17.035], [8.478, 5.1, 21.89], [1.476, 6.534, 23.417], [8.649, 10.305, 19.835], [4.977, 1.291, 23.416], [6.724, 3.69, 21.402], [6.724, 8.938, 21.416], [1.503, 4.897, 19.732], [10.993, 1.019, 16.79], [1.477, 1.29, 23.418], [1.479, 3.729, 23.357], [4.518, 8.028, 18.329], [3.227, 7.681, 22.996], [4.904, 7.011, 15.55], [8.482, 6.534, 23.42], [10.226, 0.957, 21.609], [6.728, 0.963, 21.606], [1.858, 7.657, 18.863], [4.082, 2.937, 15.589], [8.396, 3.792, 17.713], [1.278, 10.106, 19.727], [10.228, 6.212, 21.602], [10.225, 8.934, 21.415], [4.976, 6.535, 23.416], [6.85, 10.247, 18.822], [8.475, 10.348, 21.902], [6.727, 2.438, 22.987], [10.632, 2.566, 19.047], [3.24, 9.272, 19.246], [6.354, 1.87, 18.758], [2.335, 9.24, 13.873], [3.227, 2.439, 22.986], [5.881, 4.587, 14.721], [3.225, 6.214, 21.601], [10.69, 7.668, 15.984], [2.42, 1.19, 14.577], [1.225, 9.553, 16.095], [8.477, 1.289, 23.422], [10.228, 7.68, 22.996], [1.477, 8.976, 23.372], [6.728, 7.683, 22.997], [2.568, 5.366, 15.465], [8.472, 8.974, 23.373], [4.996, 4.658, 19.768], [0.195, 8.945, 12.913], [4.636, 7.59, 12.499], [7.636, 8.405, 18.113], [3.12, 7.0, 13.821], [7.791, 3.999, 15.614], [4.974, 10.228, 19.767], [5.018, 3.076, 13.48], [10.397, 10.196, 14.705], [8.744, 7.968, 16.654], [9.536, 3.259, 12.886], [3.2, 4.178, 19.22], [5.691, 1.85, 11.454], [6.717, 7.813, 10.745], [11.156, 4.512, 17.036], [1.796, 2.815, 15.98], [10.03, 6.599, 18.311], [2.942, 10.023, 17.352], [8.161, 9.338, 15.654], [1.927, 0.53, 11.982], [7.961, 6.527, 15.636], [6.889, 1.906, 15.648], [1.984, 5.013, 10.9]]}, "notes_on_the_results": {"known_limit": "Where our DFT code holds a lanthanide's 4f shell in the core, it uses pslibrary's PAW files with an added f projector. That projector was set by agreement with VASP, so a repeat in VASP isn't wholly independent. "}, "run_times": ["melt and quench of 2 cells with the learned potential PET-MAD, 64 runs (166 atoms): 2,017 to 4,886 s each on 4 vCPUs (AMD EPYC, Intel Xeon).", "r²SCAN relaxation in our DFT code, 128 runs (166 atoms): 128 to 1,450 s each on 16 vCPUs (AMD EPYC, Intel Xeon).", "HSE06 single point in our DFT code, 4 runs (166 atoms): 413 to 630 s each on 16 vCPUs (AMD EPYC)."]}